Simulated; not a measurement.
{"formula": "C9H15NO7S", "space_group": "P1", "property": "refractive index and optical absorption", "method": {"name": "r²SCAN+rVV10 by independent particles, moved to HSE06's gap, without excitons, local fields, phonons or spin–orbit coupling", "program": "dft", "known_error": "In our tests on three crystals of molecules or rare-gas atoms the refractive index was 6 to 9% too high, partly because their relaxed cells are denser than the measured ones."}, "notes": ["The onsets rest on HSE06's gap, which is too narrow in such crystals, and leave out excitons, which lower a real edge and so take back much of that error, or reverse it. In our two tests, that gap lay 0.3 and 0.4 eV above the measured edge of absorption.", "Coordinates of k are in the reciprocal axes of the conventional cell.", "The remaining notes are on the crystal's structure and ground state.", "In a crystal of molecules, the gap in r²SCAN+rVV10 was typically 35 to 45% narrower than by G₀W₀ in our tests."], "structure": {"cell": {"a": 5.954, "b": 6.548, "c": 7.263, "alpha": 80.19, "beta": 84.43, "gamma": 88.48}, "sites": [["C", "1a", 0, 0, 0], ["C", "1a", 0.0205, 0.7904, 0.9345], ["C", "1a", 0.1571, 0.4956, 0.654], ["C", "1a", 0.6021, 0.759, 0.0383], ["C", "1a", 0.6301, 0.0814, 0.8544], ["C", "1a", 0.7543, 0.067, 0.031], ["C", "1a", 0.7929, 0.6551, 0.5412], ["C", "1a", 0.8261, 0.6428, 0.0084], ["C", "1a", 0.9462, 0.6203, 0.6968], ["H", "1a", 0.0973, 0.1169, 0.9011], ["H", "1a", 0.1112, 0.3402, 0.6378], ["H", "1a", 0.1805, 0.7178, 0.9717], ["H", "1a", 0.2273, 0.9605, 0.5456], ["H", "1a", 0.2475, 0.5677, 0.5217], ["H", "1a", 0.2683, 0.4859, 0.7662], ["H", "1a", 0.4528, -0.0098, 0.3737], ["H", "1a", 0.467, 0.6532, 0.1033], ["H", "1a", 0.4931, 0.195, 0.8557], ["H", "1a", 0.6456, 0.7436, 0.5844], ["H", "1a", 0.7401, 0.1158, 0.7241], ["H", "1a", 0.7361, 0.2063, 0.0933], ["H", "1a", 0.7407, 0.5057, 0.5134], ["H", "1a", 0.858, 0.5443, 0.1411], ["H", "1a", 0.8803, 0.7392, 0.4135], ["O", "1a", 0.009, 0.8178, 0.7367], ["O", "1a", 0.1043, 0.9619, 0.176], ["O", "1a", 0.2636, 0.309, 0.1428], ["O", "1a", 0.535, 0.878, 0.8712], ["O", "1a", 0.6362, 0.9034, 0.1576], ["O", "1a", 0.8236, 0.5181, 0.8671], ["O", "1a", 0.9366, 0.2079, 0.3748], ["N", "1a", 0.31, 0.0526, 0.4325], ["S", "1a", 0.146, 0.1539, 0.279]], "relaxed_in": "r²SCAN+rVV10", "starting_structure": "a measured one from the Crystallography Open Database"}, "values": {"refractive_index_at_long_wavelengths": 1.59, "electronic_permittivity": 2.52, "refractive_index_at_589_nm": 1.6, "refractive_index_at_589_nm_by_polarisation": {"at 32° from a": 1.57, "at 31° from b": 1.6, "nearly perpendicular to the ab plane": 1.62}, "birefringence_at_long_wavelengths": 0.041, "birefringence_at_589_nm": 0.042, "abbe_number": 79, "onset_of_direct_absorption_at_1_per_μm_eV": 7.19, "onset_above_band_gap_eV": 0.27, "onset_of_direct_absorption_at_10_per_μm_eV": 8.78, "direct_absorption_at_589_nm_per_μm": 0, "efficiency_of_an_ideal_solar_cell_0.5_μm_thick_by_direct_absorption_percent": 0.0}, "ground_state": {"method": "r²SCAN+rVV10", "program": "dft", "energy_above_hull_meV_per_atom": 252, "magnetic_order": "none"}, "notes_on_the_results": {"notes": ["Every transition is moved up by 1.26 eV, which makes the least direct gap 7.02 eV, as in HSE06. The band gap in HSE06 is 6.92 eV, and without phonons nothing is absorbed between the two.", "The transition across r²SCAN+rVV10's least direct gap, at a point near k = (0.12, 0.11, 0.24), is weak: its Kane energy 2|p|²/m is 0.11 eV, as a mean over polarisations. The first transition at that point whose mean Kane energy is 1 eV or more lies 2.68 eV higher.", "Some polarisation reaches 1 per μm at 7.06 eV, and at 7.81 eV all of them do, a spread of 0.75 eV. The first polarisation lies at 40° from a and the last at 36° from b, 84° apart. In between, the strongest absorption falls back to 1.4 per μm, at 7.68 eV."]}, "run_times": {"this_property": ["HSE06 single point with band energies (33 atoms, 24 k-points, bands at 6 k-points): 16 s on 16 vCPUs (AMD EPYC).", "r²SCAN+rVV10 single point with independent-particle optics (33 atoms, 60 k-points, 129 bands, k·p interpolation between the k-points): 40 s on 16 vCPUs (AMD EPYC).", "r²SCAN+rVV10 single point with independent-particle optics (33 atoms, 60 k-points, 1 k-point for the optics, 55 empty bands): 24 s on 16 vCPUs (AMD EPYC).", "Together these used 21 vCPU-minutes."]}}